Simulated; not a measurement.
{"formula": "Mo2Ni9Zn", "space_group": "P4/mmm", "property": "magnetic ground state among collinear orders", "method": {"name": "r²SCAN", "program": "dft", "known_error": "On metals with no moment on V to Ni or in an f shell in our tests, it told rightly whether a magnet has a net moment or is an antiferromagnet in 4 of 7, gave moments to 7 of 18 that have no magnetic order, and made weak magnets' moments several times too large. Its competing phases and elements may have used any of our builds. Put on one zero, their energies agreed within 0.13 meV per atom in nine of ten, but about one magnetic run in fifty ended in another state."}, "notes": ["The moments are spins alone, and a site's is that within a sphere whose radius is about 0.4 of its atom's shortest bond.", "A label such as Ni2 counts that element's sites, in the structure's order.", "The polarisation is averaged over about 0.1 eV.", "Moments that are too large can reverse the polarisation's sign, as they do in iron.", "In our tests r²SCAN made most magnetic metals' net moments too large, a few by over half. A weak moment can be several times too large, and even a large one may not be real."], "caution": "Some of these results are doubtful; see the notes after them.", "values": {"magnetic_order": "ferromagnetic", "kind_of_order_is_decided_in_this_method": false, "net_moment_μB_per_formula_unit": 1.97, "magnetisation_T": 0.17, "site_moments_μB": {"Mo": 0.42, "Ni2": 0.26, "Ni3": 0.12, "Ni4": 0.05}, "spin_polarisation_at_fermi_level_percent": 79, "list_of_orders": [{"order": "parallel spins", "energy_meV_per_magnetic_atom": 0}, {"order": "spins opposed in none of the Mo–Mo pairs at 3.57 Å and all at 7.00 Å", "energy_meV_per_magnetic_atom": 0.8}, {"order": "spins opposed in all of the Mo–Mo pairs at 3.57 Å and all at 7.00 Å (0.2 μB on Mo and no moment on Ni)", "energy_meV_per_magnetic_atom": 12.4}, {"order": "spins opposed in all of the Mo–Mo pairs at 3.57 Å and none at 7.00 Å (0.2 μB on Mo and no moment on Ni)", "energy_meV_per_magnetic_atom": 12.4}]}, "structure": {"cell": {"a": 3.573, "c": 10.723}, "sites": [["Mo", "2g", 0, 0, 0.3266], ["Ni", "1c", 0.5, 0.5, 0], ["Ni", "2e", 0, 0.5, 0.5], ["Ni", "2h", 0.5, 0.5, 0.3326], ["Ni", "4i", 0, 0.5, 0.1655], ["Zn", "1a", 0, 0, 0]], "relaxed_in": "r²SCAN", "starting_structure": "a calculated one from the Alexandria database"}, "ground_state": {"method": "r²SCAN", "program": "dft", "energy_above_hull_meV_per_atom": 68}, "notes_on_the_results": {"notes": ["By their coarse meshes of k-points, the list's energies can be several meV off.", "The magnetic order is undecided, since the lowest states are too close to rank with confidence. One of them has opposed spins and no net moment, and the values are for another. DFT often gives a metal weak moments that the real one lacks, so this one's may not be real.", "This is the lowest state found from 15 collinear starts. The list's distances and energies, per magnetic atom, are from rougher runs with fewer k-points, on the structure relaxed from parallel spins. With the full k-points, and relaxed only where that promised a gain, the best other state lies 1.3 meV per magnetic atom higher. The list leaves out the state without moments, which lies at +13.2. The atoms that count as magnetic here are all of the Mo and 2/9 of the Ni."]}}